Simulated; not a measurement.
{"formula": "HoMn2O5", "space_group": "Pbam", "property": "electric field gradients and quadrupole couplings", "method": {"name": "r²SCAN+U (U = 1.7 eV on Mn)", "program": "our DFT code", "known_error": "In our tests on 74 crystals, none a known magnet or with a U, 83 quadrupole couplings lay typically 10% from the measured ones, but small ones can be far off, and in four salts with nearly degenerate d orbitals Fe's Mössbauer splittings were mostly 1.6 to 3 times too large."}, "notes": ["The gradients are for atoms at rest. Vzz is the tensor's principal value of largest size. A coupling is the size of eQVzz/h, for the isotope's tabulated quadrupole moment Q (Stone, IAEA, INDC(NDS)-0833, 2021). A site's number counts its element's sites in the structure's order.", "Any hyperfine field from the 4f moments of Ho is left out.", "The remaining notes are on the crystal's structure and ground state.", "Ho is calculated as trivalent, with its 4f electrons held in the core, so their moment and levels are left out. Its PAW file is pslibrary's, regenerated with an added f projector that was set by agreement with VASP.", "In our tests on oxides, the gap in r²SCAN with a U missed measured ones by 0.5 eV on average, and was about as often too wide as too narrow.", "r²SCAN+U can choose the wrong magnetic order, or give one to a crystal that really has none."], "caution": "Some of these results are doubtful; see the notes after them.", "values": {"sites": {"Ho": {"Vzz_1e21_V_per_m2": null}, "Mn1": {"Vzz_1e21_V_per_m2": 1.15, "asymmetry": 0.88, "Vzz_axis": "at 47° to its shortest bond (to O)", "isotope": "55Mn", "quadrupole_coupling_size_MHz": 9.15, "highest_NQR_line_MHz": 2.47}, "Mn2": {"Vzz_1e21_V_per_m2": 1.26, "asymmetry": 0.49, "Vzz_axis": "at 51° to its shortest bond (to O)", "isotope": "55Mn", "quadrupole_coupling_size_MHz": 10.1, "highest_NQR_line_MHz": 2.9}, "O1": {"Vzz_1e21_V_per_m2": -3.95, "asymmetry": 0.02, "isotope": "17O", "quadrupole_coupling_size_MHz": 2.44, "highest_NQR_line_MHz": 0.733}, "O2": {"Vzz_1e21_V_per_m2": -4.96, "asymmetry": 0.74, "isotope": "17O", "quadrupole_coupling_size_MHz": 3.07, "highest_NQR_line_MHz": 0.848}, "O3": {"Vzz_1e21_V_per_m2": -9.71, "asymmetry": 0.0, "isotope": "17O", "quadrupole_coupling_size_MHz": 6.01, "highest_NQR_line_MHz": 1.8}, "O4": {"Vzz_1e21_V_per_m2": 5.51, "asymmetry": 0.55, "isotope": "17O", "quadrupole_coupling_size_MHz": 3.41, "highest_NQR_line_MHz": 0.971}}}, "structure": {"cell": {"a": 7.211, "b": 8.462, "c": 5.679}, "sites": [["Ho", "4g", 0.1365, 0.3289, 0], ["Mn", "4e", 0, 0, 0.2542], ["Mn", "4h", 0.0865, 0.6512, 0.5], ["O", "4f", 0, 0.5, 0.27], ["O", "4g", 0.1636, 0.0567, 0], ["O", "4h", 0.1511, 0.0685, 0.5], ["O", "8i", 0.1066, 0.7939, 0.2414]], "relaxed_in": "r²SCAN+U (U = 1.7 eV on Mn)", "starting_structure": "a calculated one from the Materials Project"}, "ground_state": {"method": "r²SCAN+U", "program": "our DFT code", "energy_above_hull_meV_per_atom": 0, "magnetic_order_without_4f_moments": "antiferromagnetic"}, "notes_on_the_results": {"notes": ["In 10²¹ V/m², Vzz comes out as +11.1 (asymmetry 0.51) at Ho. That isn't given as a value, since the 4f electrons are frozen as a round shell, which leaves out their own gradient.", "By Löwdin's projections, Mn1's d orbitals hold 4.98 electrons, and dxy + dx²−y² − (dxz + dyz)/2 − dz² is 0.00, with z along the axis of Vzz; Mn2's d orbitals hold 5.04 electrons, and dxy + dx²−y² − (dxz + dyz)/2 − dz² is +0.18, with z along the axis of Vzz. These counts move charge from anions to cations, so they compare only between sites with like neighbours, and to about 0.03 electron. A positive imbalance makes Vzz more positive, but uneven p orbitals, which aren't counted, often outweigh it.", "The gradients are those of the magnetic state, whose order, uneven filling of the orbitals or slight distortion can give a site a gradient or an asymmetry that the structure's symmetry forbids. Where it makes a site's atoms differ, the largest is given. Vzz runs from +1.09 to +1.26 at Mn2, from +10.7 to +11.1 at Ho, from −4.96 to −4.77 at O2 and from −9.71 to −8.79 at O3. An NQR line leaves out the hyperfine field of that order, which would split it.", "Where the asymmetry is near 1, Vzz's sign and axis say little.", "The remaining notes are on the crystal's structure and ground state.", "The electrons with a U may settle in several states, and this is the lowest that a search found in this cell."]}, "run_times": {"this_property": ["Our DFT code, r²SCAN+U single point with electric field gradients (64 atoms, 64 k-points, spin-polarised): 10 min on 16 vCPUs (AMD EPYC).", "Our DFT code, r²SCAN+U single point (64 atoms, 64 k-points, spin-polarised): 6.7 min on 16 vCPUs (AMD EPYC).", "Together these used 4.5 vCPU-hours."]}}